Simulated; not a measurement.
{"material": "HfO2 with Ce on 6.25% of the cation sites, as a (111) film at -3% biaxial strain", "series": ["Fluorite oxides with 2 Ce on cation sites, in a cell of 32 formula units, as a (111) film at -3% strain: the host changes", "HfO2 with 2 X on cation sites, in a cell of 32 formula units, as a (111) film at -3% strain: the element X changes", "HfO2 with 2 Ce on cation sites, in a cell of 32 formula units, as a (111) film: the strain changes"], "method": "Plane-wave PAW DFT in our DFT code, with static nuclei, in a neutral periodic cell of 32 formula units, Hf30Ce2O64. Structures were searched with the learned potential PET-MAD, which also proposed the steps, and relaxed on r²SCAN+rVV10's forces at the k-point (¼, ¼, ¼). Values in r²SCAN, PBEsol and LDA are each relaxed again in that functional, on its own lattice, and HSE06's are single points on the r²SCAN+rVV10 structures. Energies, gaps and charges are taken on four k-points that include Γ, after a search for lower electronic states, which also tries spin in the main method, and in the others if the gap is narrow. A gap is between the last filled and the first empty level there, a defect's included. The smooth cutoff is centred at 570 eV, or 510 eV in HSE06. The film is a bulk cell with no surfaces, whose plane is held at this strain from the same composition's stress-free polar phase (positive is tensile). It can stretch and shear out of that plane. The polar phase's long axis is a, its polar and spacer layers alternate along b, and its polar axis is c. Space groups are those of the pure oxides. The starting state was tested for a plateau by relaxing its atoms further, towards 0.001 eV/Å, and then its cell if they moved, and any fall of over 0.5 meV per formula unit was kept. The reversed states and any minimum on a route weren't tested so. The cations are in one fixed quasi-random arrangement. Coordinations are Hoppe's effective ones, with their weighted bond lengths. The dopants' and vacancies' sites aren't searched again in the reversed state, so it can differ in energy. Uniform reversal is a climbing elastic band on which the rows of anions along c are held in step, as is the ions' net shift along a and b. The atoms are otherwise free. A barrier is its top over the starting state. That top wasn't tested for a second unstable direction, so a lower way may lie beside it. The polarisation is half the charge that a reversal moves along c, by Berry phases. Those phases, and the images' and the reversed state's energies, are at (¼, ¼, ¼). The steepest slope is the field along c at which the band's own path would run downhill throughout. Nothing is relaxed in a field, so it only estimates the intrinsic coercive field. Real films switch by nuclei and moving walls, at lower fields. The free path holds no atoms, and its barrier depends on the cell's size. It was searched with PET-MAD, on which its way between the saddles rests. The other methods have only the saddle that is highest in the main one.", "known_errors": ["The checks against measurements give mean differences, for r²SCAN+rVV10 unless another method is named. Our marks were set beforehand. A value's is in brackets, and changes between compositions or stresses have to be within 50% of their size, with 80% going the right way.", "The polarisation by the tetragonal route, against spontaneous ones inferred from Y-doped HfO2 films: 12% off on 3 values (mark 20%). This met our marks.", "That polarisation, against √3 times the remanent one of (111) HfO2 films with Ce, Y or Zr: 2.1 times as large on 5 values (mark 20%); the changes are 46% off; 2 of 2 go the right way. This missed our marks. A remanent value counts only the part of a film that is polar and switches.", "The steepest slope of a uniform reversal's energy against its polarisation, on the route where it's least, against the coercive fields along c of (111) HfO2 films with Ce, Y or Zr: 7.7 times as large on 5 values (mark 50%). This missed our marks. Films switch by nuclei and moving walls.", "Barriers have no measured values. Other dopants weren't checked, nor the effects of vacancies or strain.", "VASP's r²SCAN+rVV10 differs by 4% on 22 barriers (of 74 meV per formula unit on average).", "In undoped crystals, on 24 barriers (of 106 meV per formula unit on average), the differences from the RPA are 5% for r²SCAN+rVV10, 7% for r²SCAN, 5% for PBEsol, 9% for LDA and 12% for HSE06.", "The free path is searched twice, the second time harder, and the lower sound one is kept. ", "Our DFT code warns that the Berry phases' mesh is coarse, but 2×2×4 k-points changed 15 polarisations by 0.3% at most.", "Another quasi-random arrangement of the dopants changed 48 uniform barriers by 11% on average, and 37 meV per formula unit at most."], "doubts": ["Some of these results are doubtful; see the notes after them."], "starting_state": {"r²SCAN+rVV10": {"a_b_c_A": [5.177, 4.999, 5.034], "angles_deg": [87.5, 87.8, 87.9], "volume_per_cation_site_A3": 32.49, "by_element": {"Ce": {"coordination": 6.7, "bond_A": 2.242, "bader_charge_e": 2.41}, "Hf": {"coordination": 6.8, "bond_A": 2.111, "bader_charge_e": 2.72}, "O": {"coordination": 3.4, "bond_A": 2.116, "bader_charge_e": -1.35}}, "mean_anion_shifts_from_fluorite_A": {"tetragonal_along_a": 0.34, "polar_along_c": 0.29, "antipolar_along_c": 0.288}, "mean_stress_in_the_plane_GPa": -13.5}, "gap_eV": {"r²SCAN+rVV10": 2.52, "HSE06": 4.16}}, "uniform_reversal": {"by the tetragonal structure": {"motion": "The threefold oxygens go back through their fluorite sites, and the same layers end polar.", "barrier_meV_per_formula_unit": {"r²SCAN+rVV10": 48.0, "r²SCAN": 40.5, "LDA": 47.6, "HSE06": 30.0}, "HSE06_along_the_band": {"about": "The r²SCAN+rVV10 top is image 8, where the start is 0. HSE06 was run on each inner image whose r²SCAN+rVV10 energy over the start is positive and exceeds 80% of HSE06's at that top, and its highest counts as its top. Its own path wasn't relaxed.", "energy_by_image_meV_per_formula_unit": {"3": 15.2, "4": 5.3, "7": 13.2, "8": 30.0, "9": 29.3, "10": 21.7}}, "polarisation_uC_per_cm2": {"r²SCAN+rVV10": 57.3, "r²SCAN": 54.8, "PBEsol": 56.8, "LDA": 59.3}, "steepest_slope_as_a_field_there_and_back_MV_per_cm": {"r²SCAN+rVV10": [11.5, 10.5], "r²SCAN": [12.1, 9.0], "PBEsol": [11.6, 9.7], "LDA": [10.2, 10.3]}, "reversed_state's_energy_meV_per_formula_unit": {"r²SCAN+rVV10": 11.7, "r²SCAN": 12.1, "PBEsol": 11.3, "LDA": 12.1}, "r²SCAN+rVV10": {"band": "It began as a straight one by the undistorted tetragonal structure, since a band by way of the relaxed tetragonal minimum was higher.", "polarisation_normal_to_the_film_uC_per_cm2": 34.6, "anions'_mean_travel_against_the_cations_A": 0.595, "effective_charge_of_an_anion_over_that_travel_e": -1.95, "images": {"charge_switched_uC_per_cm2": [0.0, 7.1, 15.2, 25.2, 37.8, 49.3, 58.9, 71.3, 86.1, 94.3, 101.2, 107.7, 114.6], "energy_meV_per_formula_unit": [0.0, 6.7, 21.6, 32.7, 26.7, 11.5, 8.8, 35.3, 48.2, 43.4, 31.5, 18.2, 11.7], "largest_force_left_eV_per_A": 0.07}}, "top": {"r²SCAN+rVV10": {"a_b_c_A": [5.253, 5.031, 5.071], "angles_deg": [86.8, 86.6, 86.7], "volume_per_cation_site_A3": 33.35, "by_element": {"Ce": {"coordination": 6.9, "bond_A": 2.254, "bader_charge_e": 2.41}, "Hf": {"coordination": 6.3, "bond_A": 2.103, "bader_charge_e": 2.73}, "O": {"coordination": 3.2, "bond_A": 2.11, "bader_charge_e": -1.35}}, "mean_anion_shifts_from_fluorite_A": {"tetragonal_along_a": 0.328, "polar_along_c": -0.155, "antipolar_along_c": -0.143}, "mean_stress_in_the_plane_GPa": -9.0}, "gap_eV": {"r²SCAN+rVV10": 2.63, "HSE06": 4.25}}}, "with the layers changing roles": {"motion": "The spacer layers turn polar as the polar ones turn into spacers. Halfway is the Pbcn structure, or the tetragonal one where the antipolar shift vanishes.", "barrier_meV_per_formula_unit": {"r²SCAN+rVV10": 31.9, "HSE06": 13.4}, "HSE06_along_the_band": {"about": "The r²SCAN+rVV10 top is image 2, where the start is 0. HSE06 was run on each inner image whose r²SCAN+rVV10 energy over the start is positive and exceeds 80% of HSE06's at that top, and its highest counts as its top. Its own path wasn't relaxed.", "energy_by_image_meV_per_formula_unit": {"1": 5.2, "2": 13.4, "3": 6.9, "4": -7.5, "8": 1.9, "9": 13.4, "10": 12.2, "11": 2.9}}, "polarisation_uC_per_cm2": {"r²SCAN+rVV10": 55.9, "r²SCAN": 53.5, "PBEsol": 55.4, "LDA": 57.8}, "steepest_slope_as_a_field_there_and_back_MV_per_cm": {"r²SCAN+rVV10": [8.9, 9.1], "r²SCAN": [8.2, 7.6], "PBEsol": [7.9, 8.0], "LDA": [9.0, 9.1]}, "reversed_state's_energy_meV_per_formula_unit": {"r²SCAN+rVV10": 0.0, "r²SCAN": 0.0, "PBEsol": 0.0, "LDA": 0.0}, "antipolar_shift_near_halfway_A": {"r²SCAN+rVV10": 0.02, "r²SCAN": 0.03, "PBEsol": 0.02, "LDA": 0.02}, "r²SCAN+rVV10": {"polarisation_normal_to_the_film_uC_per_cm2": 33.7, "anions'_mean_travel_against_the_cations_A": 0.58, "effective_charge_of_an_anion_over_that_travel_e": -1.95, "images": {"charge_switched_uC_per_cm2": [0.0, 11.9, 28.0, 35.8, 45.3, 52.6, 57.2, 62.3, 72.4, 84.0, 92.9, 102.0, 111.7], "energy_meV_per_formula_unit": [0.0, 15.4, 32.2, 28.2, 16.1, 6.5, 4.2, 9.9, 23.9, 32.1, 26.8, 11.5, 0.0], "largest_force_left_eV_per_A": 0.03}}, "top": {"r²SCAN+rVV10": {"a_b_c_A": [5.245, 5.035, 5.082], "angles_deg": [86.6, 86.6, 86.8], "volume_per_cation_site_A3": 33.39, "by_element": {"Ce": {"coordination": 7.0, "bond_A": 2.264, "bader_charge_e": 2.41}, "Hf": {"coordination": 6.3, "bond_A": 2.104, "bader_charge_e": 2.73}, "O": {"coordination": 3.2, "bond_A": 2.112, "bader_charge_e": -1.35}}, "mean_anion_shifts_from_fluorite_A": {"tetragonal_along_a": 0.321, "polar_along_c": 0.142, "antipolar_along_c": 0.14}, "mean_stress_in_the_plane_GPa": -8.1}, "gap_eV": {"r²SCAN+rVV10": 2.59, "HSE06": 4.18}}}, "across the cation planes": {"motion": "The threefold oxygens go on through a plane of cations, by the Pbcm structure. That moves charge the opposite way to the other two routes.", "barrier_meV_per_formula_unit": {"r²SCAN+rVV10": 132.5, "r²SCAN": 148.0, "PBEsol": 134.6, "LDA": 129.0, "HSE06": 158.1}, "polarisation_uC_per_cm2": {"r²SCAN+rVV10": 66.7, "r²SCAN": 68.5, "PBEsol": 67.3, "LDA": 66.9}, "steepest_slope_as_a_field_there_and_back_MV_per_cm": {"r²SCAN+rVV10": [17.3, 16.3], "r²SCAN": [19.5, 16.9], "PBEsol": [18.3, 16.3], "LDA": [18.5, 16.7]}, "reversed_state's_energy_meV_per_formula_unit": {"r²SCAN+rVV10": 8.8, "r²SCAN": 9.3, "PBEsol": 8.8, "LDA": 9.3}, "r²SCAN+rVV10": {"polarisation_normal_to_the_film_uC_per_cm2": 40.3, "anions'_mean_travel_against_the_cations_A": 0.662, "effective_charge_of_an_anion_over_that_travel_e": -2.04, "images": {"charge_switched_uC_per_cm2": [0.0, 7.3, 17.2, 30.3, 44.9, 58.9, 81.3, 99.6, 114.8, 125.7, 133.4], "energy_meV_per_formula_unit": [0.0, 7.2, 32.5, 77.6, 120.0, 132.8, 126.9, 93.9, 45.3, 16.9, 8.8], "largest_force_left_eV_per_A": 0.07}}, "top": {"r²SCAN+rVV10": {"a_b_c_A": [5.174, 4.963, 4.979], "angles_deg": [88.6, 88.4, 88.3], "volume_per_cation_site_A3": 31.93, "by_element": {"Ce": {"coordination": 6.5, "bond_A": 2.247, "bader_charge_e": 2.39}, "Hf": {"coordination": 6.4, "bond_A": 2.109, "bader_charge_e": 2.71}, "O": {"coordination": 3.2, "bond_A": 2.108, "bader_charge_e": -1.35}}, "mean_anion_shifts_from_fluorite_A": {"tetragonal_along_a": 0.394, "polar_along_c": 0.581, "antipolar_along_c": 0.587}, "mean_stress_in_the_plane_GPa": -10.0}, "gap_eV": {"r²SCAN+rVV10": 2.37, "HSE06": 4.0}}}}, "easiest_uniform_route": {"r²SCAN+rVV10": "with the layers changing roles", "LDA": "with the layers changing roles", "HSE06": "with the layers changing roles"}, "lowest_free_path_found": {"search": "PET-MAD relaxed 14 paths, towards 3 reversed states. The one that was kept, by its r²SCAN+rVV10 top, began as the route with the layers changing roles, taken as a moving front. It has 2 high summits in PET-MAD, of which r²SCAN+rVV10 refined 2.", "barrier_meV_per_formula_unit": {"r²SCAN+rVV10": 19.3, "r²SCAN": 15.9, "PBEsol": 14.5, "LDA": 14.2, "HSE06": 6.9}, "PET-MAD": {"deepest_well_on_the_way_under_both_polar_states_meV_per_formula_unit": 48}, "r²SCAN+rVV10": {"barrier_eV_per_cell": 0.62, "barrier_over_the_lowest_uniform_one": 0.61, "rows_of_oxygen_at_the_top": {"under a fifth of the way": 11, "on their way": 3, "over four fifths of the way": 2}}, "top": {"r²SCAN+rVV10": {"a_b_c_A": [5.175, 5.051, 5.092], "angles_deg": [86.4, 87.2, 87.4], "volume_per_cation_site_A3": 33.14, "by_element": {"Ce": {"coordination": 7.3, "bond_A": 2.281, "bader_charge_e": 2.41}, "Hf": {"coordination": 6.6, "bond_A": 2.112, "bader_charge_e": 2.73}, "O": {"coordination": 3.3, "bond_A": 2.121, "bader_charge_e": -1.35}}, "mean_anion_shifts_from_fluorite_A": {"tetragonal_along_a": 0.31, "polar_along_c": 0.192, "antipolar_along_c": 0.151}, "mean_stress_in_the_plane_GPa": -8.6}, "gap_eV": {"r²SCAN+rVV10": 2.4, "HSE06": 3.95}}}, "changes": {"from": "HfO2 with Ce on 6.25% of the cation sites, as a (111) film at 0% biaxial strain", "the barrier to uniform reversal by the tetragonal structure, in meV per formula unit": {"r²SCAN+rVV10": -25.2, "r²SCAN": -32.1, "LDA": -17.0, "HSE06": -39.0, "methods_agree_on_the_sign": "yes"}, "the barrier to uniform reversal with the layers changing roles, in meV per formula unit": "Not compared, as the two cases' bands pass by different structures halfway.", "the barrier to uniform reversal across the cation planes, in meV per formula unit": {"r²SCAN+rVV10": -34.7, "r²SCAN": -31.7, "PBEsol": -34.0, "LDA": -36.4, "HSE06": -37.3, "methods_agree_on_the_sign": "yes"}, "the barrier on the lowest free path found, in meV per formula unit": {"r²SCAN+rVV10": -36.4, "r²SCAN": -44.8, "PBEsol": -40.9, "LDA": -40.3, "methods_agree_on_the_sign": "yes", "note": "The two paths lead to different reversed states, by different routes, which the methods can rank differently."}, "the polarisation that reverses by the tetragonal structure, in μC/cm²": {"r²SCAN+rVV10": 5.6, "r²SCAN": 5.2, "PBEsol": 5.0, "LDA": 5.3, "methods_agree_on_the_sign": "yes"}, "the polarisation that reverses across the cation planes, in μC/cm²": {"r²SCAN+rVV10": -2.5, "r²SCAN": -2.2, "PBEsol": -2.0, "LDA": -2.2, "methods_agree_on_the_sign": "yes"}}, "r²SCAN+rVV10_structure_at_the_top_with_the_layers_changing_roles": {"cell_A": [[10.481, 0.271, 0.315], [0.293, 10.061, 0.315], [0.293, 0.271, 10.156]], "fractional_positions": {"Ce": "0.0072 0.9971 0.0134; 0.2427 0.5040 0.2660", "Hf": "0.0010 0.9959 0.5077; 0.9845 0.2445 0.2574; 0.9898 0.2464 0.7544; 0.0082 0.5008 0.0051; 0.9976 0.4941 0.5104; 0.9851 0.7383 0.2559; 0.9906 0.7439 0.7497; 0.2396 0.0105 0.2647; 0.2406 0.0150 0.7565; 0.2638 0.2433 0.0064; 0.2686 0.2528 0.5184; 0.2399 0.5148 0.7600; 0.2700 0.7495 0.0157; 0.2704 0.7579 0.5201; 0.5083 0.9973 0.0056; 0.5084 0.9966 0.5088; 0.4855 0.2396 0.2506; 0.4914 0.2406 0.7533; 0.5049 0.4936 0.0047; 0.5062 0.5003 0.5067; 0.4895 0.7451 0.2527; 0.4917 0.7410 0.7556; 0.7378 0.0135 0.2606; 0.7460 0.0132 0.7638; 0.7628 0.2563 0.0184; 0.7607 0.2536 0.5181; 0.7388 0.5130 0.2631; 0.7426 0.5137 0.7613; 0.7648 0.7486 0.0137; 0.7626 0.7558 0.5178", "O": "0.1423 0.1403 0.1369; 0.0926 0.1267 0.3816; 0.1418 0.1451 0.6330; 0.1149 0.1462 0.8804; 0.0802 0.3930 0.1626; 0.1517 0.3794 0.4219; 0.0844 0.4048 0.6726; 0.1741 0.3992 0.9170; 0.1355 0.6454 0.1281; 0.0926 0.6289 0.3882; 0.1455 0.6460 0.6334; 0.1010 0.6350 0.8796; 0.0914 0.8931 0.1807; 0.1688 0.8940 0.4205; 0.0885 0.9016 0.6684; 0.1770 0.8907 0.9080; 0.3926 0.1109 0.1358; 0.3474 0.1221 0.3852; 0.3954 0.1173 0.6352; 0.3575 0.1087 0.8836; 0.3404 0.3537 0.1495; 0.4129 0.3651 0.4060; 0.3378 0.3622 0.6625; 0.4249 0.3493 0.9113; 0.4001 0.6194 0.1319; 0.3563 0.6264 0.3926; 0.3964 0.6165 0.6403; 0.3532 0.6129 0.8869; 0.3357 0.8597 0.1623; 0.4216 0.8643 0.4086; 0.3441 0.8658 0.6610; 0.4286 0.8501 0.9159; 0.6386 0.1404 0.1339; 0.5962 0.1344 0.3845; 0.6433 0.1337 0.6355; 0.6037 0.1332 0.8841; 0.5841 0.3949 0.1643; 0.6628 0.3931 0.4131; 0.5900 0.3901 0.6618; 0.6689 0.3943 0.9113; 0.6431 0.6409 0.1366; 0.5995 0.6352 0.3848; 0.6427 0.6349 0.6336; 0.6038 0.6327 0.8850; 0.5885 0.8969 0.1653; 0.6681 0.8942 0.4114; 0.5936 0.8880 0.6609; 0.6706 0.8938 0.9127; 0.8848 0.1233 0.1438; 0.8440 0.1161 0.3903; 0.8955 0.1221 0.6360; 0.8511 0.1252 0.8824; 0.8313 0.3638 0.1627; 0.9118 0.3583 0.4105; 0.8408 0.3680 0.6569; 0.9239 0.3550 0.9164; 0.8920 0.6159 0.1349; 0.8462 0.6186 0.3861; 0.8932 0.6219 0.6350; 0.8527 0.6138 0.8843; 0.8389 0.8639 0.1577; 0.9201 0.8544 0.4120; 0.8416 0.8689 0.6547; 0.9156 0.8522 0.9042"}}, "notes_on_the_results": {"doubts": ["In PET-MAD the free path passes through a structure 48 meV per formula unit below both polar states. The barrier that is given counts from the start, and the climb out of that structure is larger.", "On the free path HSE06 has only a point at the r²SCAN+rVV10 top, and is much lower there. Its own top may lie elsewhere on that path and be higher.", "The free path's top lies at 0.26 eV a cell in PET-MAD and 0.62 in r²SCAN+rVV10, where an atom has moved 0.25 Å from the path. So the search is a poor guide here, and it wasn't tested that this saddle still joins the two states."]}, "run_times": ["tighter r²SCAN+rVV10 relaxations of the phases in our DFT code, 5 runs (96 atoms): 58 to 192 s each on 8 vCPUs (AMD EPYC, Intel Xeon).", "one route's r²SCAN+rVV10 relaxations and elastic bands in our DFT code, with starts and steps from PET-MAD, 4 runs (96 atoms): 949 to 2,343 s each on 8 vCPUs (Intel Xeon).", "a search for paths with PET-MAD, and its r²SCAN+rVV10 saddles in our DFT code, 2 runs (96 atoms): 1,121 to 4,294 s each on 16 vCPUs (AMD EPYC, Intel Xeon).", "r²SCAN+rVV10 single points in our DFT code, with a search for lower electronic states and Bader charges (96 atoms): 2,526 s on 8 vCPUs (Intel Xeon).", "the phases, bands and saddle relaxed again in r²SCAN, in our DFT code, with steps from PET-MAD (96 atoms): 4,765 s on 8 vCPUs (Intel Xeon).", "tighter r²SCAN relaxations of the phases in our DFT code (96 atoms): 300 s on 8 vCPUs (Intel Xeon).", "r²SCAN single points in our DFT code, with a search for lower electronic states (96 atoms): 992 s on 8 vCPUs (Intel Xeon).", "the phases, bands and saddle relaxed again in PBEsol, in our DFT code, with steps from PET-MAD (96 atoms): 3,085 s on 8 vCPUs (Intel Xeon).", "tighter PBEsol relaxations of the phases in our DFT code (96 atoms): 341 s on 8 vCPUs (AMD EPYC).", "PBEsol single points in our DFT code, with a search for lower electronic states (96 atoms): 706 s on 8 vCPUs (Intel Xeon).", "the phases, bands and saddle relaxed again in LDA, in our DFT code, with steps from PET-MAD (96 atoms): 1,764 s on 8 vCPUs (AMD EPYC).", "tighter LDA relaxations of the phases in our DFT code (96 atoms): 404 s on 8 vCPUs (Intel Xeon).", "LDA single points in our DFT code, with a search for lower electronic states (96 atoms): 744 s on 8 vCPUs (AMD EPYC 9755).", "HSE06 single points in our DFT code, with a search for lower electronic states (96 atoms): 6,648 s on 16 vCPUs (Intel Xeon).", "r²SCAN+rVV10 single points in our DFT code, with a search for lower electronic states and Berry phases (96 atoms): 2,651 s on 8 vCPUs (Intel Xeon).", "r²SCAN single points in our DFT code, with a search for lower electronic states and Berry phases (96 atoms): 7,543 s on 8 vCPUs (Intel Xeon).", "PBEsol single points in our DFT code, with a search for lower electronic states and Berry phases (96 atoms): 1,694 s on 8 vCPUs (Intel Xeon).", "LDA single points in our DFT code, with a search for lower electronic states and Berry phases (96 atoms): 4,001 s on 8 vCPUs (Intel Xeon).", "HSE06 single points in our DFT code, with a search for lower electronic states, 2 runs (96 atoms): 83 to 100 s each on one H100."]}